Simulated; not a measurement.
{"kind": "a ferroelectric domain wall's energy and its barrier to moving", "material": "ZrO₂", "phase": "the polar orthorhombic phase (Pca2₁), with its long axis a, its polar and spacer layers of oxygen stacked along b, and its polar axis c. Its non-polar parent is taken as the cubic fluorite", "condition": "a bulk crystal strained across its polar axis, by +1.5% along a and 0% along b, with c relaxed, as in a film", "wall": "180° wall on (100), with the tetragonal pattern kept and the polar layers shifted by half a cell", "domains": "B is A under the operation (a,−b,−c) about a cation's site of the cubic fluorite. The tetragonal pattern is the oxygen columns' alternating shift along a.", "route": "As the wall moves, each oxygen stays within its own tetrahedron of cations.", "method": "Plane-wave PAW DFT at 0 K, with no applied field and no zero-point energy, in our DFT code, whose builds are named with the runs below. The main method is r²SCAN+rVV10, on whose forces the structures were relaxed. The periodic cell has 120 sites and two walls, and is 54 Å long. Its first two vectors are the single domain's, and its third was free, under that domain's own stress, so that the energies are enthalpies. The two domains were joined at a plane and relaxed, from 1 start. The learned potential PET-MAD then relaxed 15 shaken or shifted copies of one wall, and DFT tried 1 of the other forms that it found. The step is a climbing elastic band of 7 images, on which one wall moves by 2.68 Å to its next like place, everywhere at once. PET-MAD relaxed 6 starting paths, and DFT 1 of them, with steps that the potential proposed. For those starts and steps, a rough term for long-range electric fields was added to the potential. All that was done again in r²SCAN and PBEsol, each from its own relaxed crystal. The values in LDA and HSE06 are single points on the main method's structures, stretched to each one's own lattice, which tend to agree better than separate relaxations would. Our DFT code's energies are on a 4×4×1 k-mesh through Γ, where the relaxations had it shifted, at a cutoff of 540 eV (510 in HSE06). Its search for lower electronic states was on for each of those points, which were closed shells, without spin. A real wall moves far more easily, by small nuclei and with the help of heat.", "numerical_checks": "In a few early wurtzites and PbTiO₃, VASP's wall energies and barriers on the same structures lay within 3% of these. In 19 walls a search three times as wide changed no energy by over 0.1%, and lowered no barrier by over 3.4 mJ/m² (7%). In short cells of 17 wurtzites and PbTiO₃ the RPA's wall energies lay 3 to 14% over r²SCAN's, and its barriers within 9%. In AgI, CuI and CuBr its energies were 25 to 290% higher, and its barriers up to 41%. In nine fluorites its energies lay within 3%, but for the Pbca wall's, which were about 10 mJ/m² (35 to 71%) lower, and its barriers were up to 54% higher. In longer cells GaN's values moved by under 1%, and the energy and barrier of PbTiO₃'s 90° wall by 1.5 and 11%.", "series": ["The 180° wall on (100), with the tetragonal pattern kept and the polar layers shifted by half a cell, moving so that each oxygen stays within its own tetrahedron of cations, in bulk ZrO₂ that is strained across its polar axis, changing the strain along a"], "lab_check": "No measured wall energy, barrier or binding energy was found for HfO₂ or ZrO₂, so these values are unchecked. Of the first twelve 180° walls calculated in Hf₀.₅Zr₀.₅O₂, the main method's lowest is the one that is locally Pbca, which is the one that has been imaged (PMC8814215). That is a weak test, since earlier calculations agree. A preprint's line scans find more La at two of HfO₂'s walls than in the domains (arXiv:2603.15041), and our mark, set beforehand, was that La paired with a vacancy binds by over 0.05 eV at more than half of the walls. It does so at four of the six that were calculated, one of them by only 0.07 eV, and the other two give no binding, since the vacancy hops. That too is weak, as it tests only a sign, and our rule for telling a hop was settled after those runs.", "doubts": ["Some of these results are doubtful; see the notes after them."], "wall_energy_mJ_per_m2": {"r²SCAN+rVV10": 331.6, "LDA": 411.8, "HSE06": 236.6}, "agreement": "The methods agree on the sign of the wall's energy, and span 43% of the largest value.", "frame": "The wall lies in the xy plane, with the domain A above it and B below, and a step moves it upwards, so that B grows. From the non-polar parent, A's cations are shifted against its anions towards +x, and B's towards −x, and at a 90° wall both towards +z as well. A row is a line of atoms along x.", "in_r²SCAN+rVV10": {"single_domain": {"lattice_Å": {"a": 5.35, "b": 5.06, "c": 5.062}, "tensile_stress_GPa": {"a": 4.9, "b": 1.5, "c": 0.0}, "change_of_polarisation_as_the_wall_passes_by_Berry_phases_µC_per_cm2": 101.4}, "expansion_across_the_wall_pm": 20, "offset_of_A's_cation_lattice_from_B's_along_x_and_y_pm": [-44, -7], "rows_across_the_wall": {"columns": "element, height above the wall (Å), shift along x (Å) from the middle of its four cations in the cubic parent", "rows": ["O -8.0 0.002", "O -8.0 0.524", "O -5.4 0.004", "O -5.4 0.484", "O -2.7 -0.044", "O -2.7 0.405", "O 0.0 -0.214", "O 0.0 0.216", "O 2.7 -0.404", "O 2.7 0.045", "O 5.3 -0.482", "O 5.3 -0.004", "O 8.0 -0.521", "O 8.0 -0.002"]}, "bonds_and_charges": {"about": "An ion's neighbours are the counter-ions within 1.27 times the mean of its three shortest bonds.", "in_a_domain": {"Zr": {"ions_by_number_of_neighbours": {"7": 4}, "shortest_mean_longest_bond_Å": [2.037, 2.168, 2.286], "least_and_most_Bader_charge": [2.69, 2.69]}, "O": {"least_and_most_Bader_charge": [-1.35, -1.34]}}, "within_2.9_Å_of_the_wall": {"O": {"least_and_most_Bader_charge": [-1.36, -1.33]}, "Zr": {"ions_by_number_of_neighbours": {"7": 4}, "shortest_mean_longest_bond_Å": [2.038, 2.179, 2.518], "least_and_most_Bader_charge": [2.68, 2.69]}}}}, "band_edges": {"about": "On the k-mesh, with the potentials lined up in the middles of the domains.", "r²SCAN+rVV10": {"gap_of_a_single_domain_eV": 4.372, "gap_of_the_cell_with_walls_eV": 4.421, "shifts_of_its_valence_and_conduction_edges_eV": [-0.01, 0.04]}, "HSE06": {"gap_of_a_single_domain_eV": 5.491, "gap_of_the_cell_with_walls_eV": 5.549, "shifts_of_its_valence_and_conduction_edges_eV": [-0.01, 0.05]}}, "structure_in_r²SCAN+rVV10": {"about": "The atoms within 5.5 Å of the plane where the domains were joined, in Å.", "cell": [[5.062, 0.0, 0.0], [0.0, 5.06, 0.0], [-0.003, -0.135, 53.913]], "atoms": ["Zr 0.167 0.110 -5.279", "O 1.931 4.130 -4.701", "O 4.431 4.125 -3.540", "O 1.434 1.442 -3.886", "O 3.969 1.463 -4.259", "Zr 0.135 2.484 -2.583", "Zr 2.712 0.084 -2.908", "O 1.812 3.601 -1.964", "O 4.292 3.620 -0.939", "O 1.323 1.236 -1.059", "O 3.884 1.195 -1.597", "Zr 0.000 0.135 0.127", "Zr 2.679 2.618 -0.185", "O 1.477 3.894 0.854", "O 3.931 3.827 1.634", "O 0.970 1.166 1.819", "O 3.578 1.234 1.042", "Zr -0.234 2.440 2.859", "Zr 2.445 -0.137 2.548", "O 1.123 3.821 3.732", "O 3.623 3.863 4.273", "O 0.634 1.457 4.637", "O 3.216 1.438 3.615", "Zr 2.309 2.576 5.258"]}, "notes_on_the_results": {"doubts": ["In r²SCAN there is no value, since the domains didn't keep their structure.", "In PBEsol there is no value, since the domains didn't keep their structure.", "In r²SCAN+rVV10: The barrier is under 4 mJ/m², too low for this calculation to resolve."]}, "run_times": ["r²SCAN+rVV10 relaxation of the unit cell in our DFT code, with starts or steps proposed by the learned potential PET-MAD, and its Berry phases, 2 runs (12 atoms): 42 to 151 s each on 8 vCPUs (AMD EPYC, Intel Xeon).", "r²SCAN+rVV10 relaxations and elastic bands of a clean wall in our DFT code, with starts or steps proposed by the learned potential PET-MAD and a rough term for long-range fields (120 atoms): 7,266 s on 16 vCPUs (Intel Xeon).", "r²SCAN+rVV10 single points in our DFT code, with a search for lower electronic states (120 atoms): 978 s on 16 vCPUs (Intel Xeon).", "LDA relaxation of the unit cell in our DFT code, with starts or steps proposed by the learned potential PET-MAD, and its Berry phases, 2 runs (12 atoms): 42 to 64 s each on 8 vCPUs (AMD EPYC, Intel Xeon).", "LDA single points in our DFT code, with a search for lower electronic states (120 atoms): 113 s on 16 vCPUs (AMD EPYC).", "HSE06 relaxation of the unit cell in our DFT code, with starts or steps proposed by the learned potential PET-MAD, 2 runs (12 atoms): 51 to 74 s each on 8 vCPUs (AMD EPYC, Intel Xeon).", "HSE06 single points in our DFT code, with a search for lower electronic states (120 atoms): 4,286 s on 32 vCPUs (AMD EPYC 9755).", "r²SCAN relaxation of the unit cell in our DFT code, with starts or steps proposed by the learned potential PET-MAD, and its Berry phases, 2 runs (12 atoms): 49 to 148 s each on 8 vCPUs (AMD EPYC, Intel Xeon).", "r²SCAN relaxations and elastic bands of a clean wall in our DFT code, with starts or steps proposed by the learned potential PET-MAD and a rough term for long-range fields (120 atoms): 735 s on 16 vCPUs (AMD EPYC).", "PBEsol relaxation of the unit cell in our DFT code, with starts or steps proposed by the learned potential PET-MAD, and its Berry phases, 2 runs (12 atoms): 51 to 102 s each on 8 vCPUs (AMD EPYC, Intel Xeon).", "PBEsol relaxations and elastic bands of a clean wall in our DFT code, with starts or steps proposed by the learned potential PET-MAD and a rough term for long-range fields (120 atoms): 916 s on 16 vCPUs (AMD EPYC)."]}